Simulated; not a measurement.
{"formula": "HfPd2Cu", "space_group": "P4/mmm", "property": "plasma frequency and Fermi velocity", "method": {"name": "r²SCAN", "program": "The DFT code and BoltzTraP2 26.3.1", "known_error": "In our tests on 28 metals, its plasma frequencies missed the measured ones by 13% in the median and were mostly too high, most of all in the magnets Fe and FeSn, at 1.7 and 2.6 times the measured."}, "notes": ["BoltzTraP2 interpolated the bands from 292 irreducible k-points. The sums over the Fermi surface are at 300 K, without spin–orbit coupling. The plasma frequency is Drude's, unscreened. All electrons are taken to have one mean free path λ, which isn't calculated. Correlations that make electrons heavier are left out."], "caution": "The crystal's structure or ground state is in some doubt; see the notes after the results.", "structure": {"cell": {"a": 3.345, "c": 5.587}, "sites": [["Hf", "1a", 0, 0, 0], ["Pd", "2h", 0.5, 0.5, 0.2613], ["Cu", "1b", 0, 0, 0.5]], "relaxed_in": "r²SCAN", "starting_structure": "a calculated one from the Alexandria database"}, "values": {"plasma_frequency_eV": 4.99, "rms_fermi_velocity_1e5_m_per_s": 7.21, "resistivity_times_mean_free_path_1e-16_ohm_m2": 14.5, "lowest_plasma_frequency_eV": 4.04, "highest_plasma_frequency_eV": 5.4, "resistivity_times_mean_free_path_along_best_axis_1e-16_ohm_m2": 12.2, "resistivity_times_mean_free_path_along_worst_axis_1e-16_ohm_m2": 23.0}, "ground_state": {"method": "r²SCAN", "program": "dft", "energy_above_hull_meV_per_atom": 90, "magnetic_order": "none"}, "notes_on_the_results": {"notes": ["The plasma frequency is 5.40 eV in the ab plane and 4.04 along c, with a root mean square of 4.99. On their own k-mesh, these sums have 0.29 states per eV and atom at the Fermi level.", "The resistivity times λ is 12.2 × 10⁻¹⁶ Ω m² in the ab plane and 23.0 along c, with a harmonic mean of 14.5.", "The remaining notes are on the crystal's structure and ground state.", "Another structure of this formula, one from OQMD in space group I4/mmm, lies 69 meV per atom below the crystal."]}, "run_times": {"this_property": ["r²SCAN single point with band energies, 3 runs (4 atoms, 720 k-points): from 8 s (bands at 126 k-points) to 21 s (bands at 292 k-points) on 4 vCPUs (Intel Xeon), summing to 43 s.", "BoltzTraP2, band interpolation and Boltzmann transport, 2 runs (4 atoms, 3 bands): 7 s (126 irreducible k-points) and 8 s (292 irreducible k-points) on 4 vCPUs (Intel Xeon).", "Together these used 3.9 vCPU-minutes."]}}